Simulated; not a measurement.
{"material": "Bi(0001) on S-ended Ti₂SC(0001) (211 MAX structure)", "family": "metal films on conducting carbides and nitrides", "design": {"metal": "Bi(0001)", "substrate": "Ti2SC(0001):S"}, "interface": "Bi(0001) on S-ended Ti₂SC(0001) (211 MAX structure)", "metal_structure": "α-arsenic", "model": "A clean film on a clean face, at 0 K. It is strained to a common cell with at least six of its atoms to a layer, and never to a smaller one or a multiple of that, even where the two lattices match, so it usually meets the face at many different sites. The work of adhesion is the work to part them, or twice the metal's surface energy if that is less. The contact angle follows from it by the Young–Dupré equation.", "method": "r²SCAN+rVV10 with PAW at 450 eV, in the DFT code. The learned potential PET-MAD searched for the face's reconstruction and the film's placing, and DFT relaxed the lowest that it found, with the ceramic's lower half held and the film's outer layers rigid. There is no dipole correction. Each material's crystal and surface energy, and an insulator's band edges, were calculated once beforehand, and aren't among this design's timed runs.", "check_against_measurements": {"summary": "The work of adhesion was compared with published wetting, mostly read at second hand (Samsonov 1980, Xiao 1996, Nicholas 1998, Frage 2002, and others). Nearly all is of liquid drops, whose works were divided by 0.78, the median ratio of the liquids' measured tensions to the calculated surface energies. Only six pairs on these crystals were scored, too few for a verdict. Changes between Ag, Cu, Co and Ni on TiN were 0.89 J/m² off, against 1.68 for predicting none. The one change of substrate was 2.7 J/m² off, against a single doubtful angle for Co on ZrN, so the least change is supported only for a change of metal. On TiN and TiC, Ag, Cu, Co and Sn came out 0.5 to 1.2 J/m² too high. Pairs that reacted in the laboratory or were disputed were left out, though some are allowed here, such as Co on TiC. The angle was not scored, and the height is unchecked. Those six are all on the rock salt structure. Two that were found later, Cu on Mo₂C and Ag on Ti₂SnC, were missed by 0.1 and 0.2 J/m². The second was calculated to wet fully, so its value is just twice silver's surface energy. The other structures are unchecked, as are films of Sb, Bi and compounds.", "properties": {"work of adhesion": {"bar": "missed, with an error in a change of 1.30 J/m² where at most 0.45 was allowed, on 4 independent changes where 8 were needed", "least_change_taken_as_resolved": "1.5 J/m²"}}}, "warnings": ["This face's ending names its highest atoms, or an ionic crystal's highest cation, which needn't make up its whole outer plane.", "There is no spin–orbit coupling, which weakens the bonds of metallic bismuth, and lowers the conduction edge of a compound of lead or bismuth."], "work_of_adhesion_J_per_m2": 0.62, "work_to_part_J_per_m2": 0.69, "work_to_part_before_sides_relax_J_per_m2": 0.73, "work_to_part_by_PET_MAD_J_per_m2": 0.32, "given_back_as_sides_relax_J_per_m2": {"film": 0.01, "ceramic": 0.03}, "contact_angle_degrees": 0, "metal_surface_energy_J_per_m2": 0.31, "ceramic_surface_energy_mean_of_both_faces_J_per_m2": 2.76, "first_layer_above_highest_ceramic_atom_angstrom": 2.66, "first_layer_to_nearest_ceramic_atom": {"Bi–S": {"least_angstrom": 2.87, "mean_angstrom": 2.98, "film_atoms": 6, "film_atoms_near_the_least": 6, "near_means_within_angstrom": 0.35}, "Bi–Ti": {"least_angstrom": 4.22, "mean_angstrom": 4.39, "film_atoms": 6, "film_atoms_near_the_least": 6, "near_means_within_angstrom": 0.35}, "Bi–C": {"least_angstrom": 5.42, "mean_angstrom": 5.54, "film_atoms": 6, "film_atoms_near_the_least": 6, "near_means_within_angstrom": 0.35}}, "in_the_top_angstrom_of_a_cell_of_the_bare_face": "1 S", "area_angstrom2": 106.1, "film_principal_strains": [0.07, -0.0661], "angle_as_laid_between_film_shortest_in_plane_bond_and_face_shortest_repeat_degrees": 17.0, "k_mesh": [3, 2, 1], "crystals": ["Ti₂SC is indexed in P63/mmc, with a = 3.195 Å, c = 11.201 Å, as DFT relaxed it. It started from the Crystallography Open Database's entry 9008971, which PET-MAD relaxed first.", "Bi is indexed in R-3m, with a = 4.521 Å, c = 12.034 Å, as DFT relaxed it. It started from the Crystallography Open Database's entry 9009658, which PET-MAD relaxed first."], "structure_relaxed_by_PET_MAD": {"cell_angstrom": [[7.989, -2.767, 0.0], [6.391, 11.069, 0.0], [0.0, 0.0, 33.214]], "elements": ["S", "S", "S", "S", "S", "S", "S", "S", "S", "S", "S", "S", "Ti", "Ti", "Ti", "Ti", "Ti", "Ti", "Ti", "Ti", "Ti", "Ti", "Ti", "Ti", "C", "C", "C", "C", "C", "C", "C", "C", "C", "C", "C", "C", "Ti", "Ti", "Ti", "Ti", "Ti", "Ti", "Ti", "Ti", "Ti", "Ti", "Ti", "Ti", "S", "S", "S", "S", "S", "S", "S", "S", "S", "S", "S", "S", "Ti", "Ti", "Ti", "Ti", "Ti", "Ti", "Ti", "Ti", "Ti", "Ti", "Ti", "Ti", "C", "C", "C", "C", "C", "C", "C", "C", "C", "C", "C", "C", "Ti", "Ti", "Ti", "Ti", "Ti", "Ti", "Ti", "Ti", "Ti", "Ti", "Ti", "Ti", "Bi", "Bi", "Bi", "Bi", "Bi", "Bi", "Bi", "Bi", "Bi", "Bi", "Bi", "Bi", "Bi", "Bi", "Bi", "Bi", "Bi", "Bi", "Bi", "Bi", "Bi", "Bi", "Bi", "Bi", "Bi", "Bi", "Bi", "Bi", "Bi", "Bi", "Bi", "Bi", "Bi", "Bi", "Bi", "Bi"], "positions_angstrom": [[11.182, 4.611, 14.949], [6.395, 7.373, 14.93], [9.586, 7.386, 14.904], [9.577, 1.839, 14.916], [4.789, 4.612, 14.935], [7.988, 4.614, 14.938], [7.995, -0.921, 14.915], [3.197, 1.848, 14.925], [6.391, 1.844, 14.942], [12.783, 7.382, 14.94], [7.986, 10.145, 14.94], [4.792, -0.925, 14.946], [9.591, 3.69, 13.414], [4.791, 6.459, 13.414], [7.985, 6.452, 13.403], [7.979, 0.923, 13.401], [3.195, 3.697, 13.404], [6.391, 3.688, 13.415], [6.389, -1.844, 13.413], [1.604, 0.912, 13.406], [4.799, 0.918, 13.414], [11.192, 6.454, 13.413], [6.39, 9.224, 13.415], [9.587, 9.234, 13.407], [12.786, 5.534, 12.168], [7.99, 8.302, 12.166], [11.185, 8.302, 12.167], [11.184, 2.769, 12.168], [6.391, 5.534, 12.166], [9.59, 5.536, 12.166], [9.589, 0.0, 12.164], [4.795, 2.768, 12.167], [7.989, 2.77, 12.165], [14.38, 8.301, 12.165], [3.198, 0.003, 12.166], [6.393, -0.002, 12.166], [11.184, 4.615, 11.069], [6.392, 7.381, 11.067], [9.589, 7.382, 11.068], [9.586, 1.846, 11.066], [4.796, 4.615, 11.068], [7.991, 4.613, 11.068], [7.992, -0.922, 11.066], [3.197, 1.849, 11.068], [6.389, 1.848, 11.066], [12.783, 7.383, 11.068], [7.989, 10.146, 11.066], [4.795, -0.921, 11.067], [9.586, 3.69, 9.363], [4.793, 6.457, 9.363], [7.989, 6.457, 9.363], [7.989, 0.922, 9.363], [3.196, 3.69, 9.363], [6.391, 3.69, 9.363], [6.391, -1.845, 9.363], [1.598, 0.922, 9.363], [4.793, 0.922, 9.363], [11.184, 6.457, 9.363], [6.391, 9.224, 9.363], [9.586, 9.224, 9.363], [11.184, 4.612, 7.686], [6.391, 7.38, 7.686], [9.586, 7.38, 7.686], [9.586, 1.845, 7.686], [4.793, 4.612, 7.686], [7.989, 4.612, 7.686], [7.989, -0.922, 7.686], [3.196, 1.845, 7.686], [6.391, 1.845, 7.686], [12.782, 7.38, 7.686], [7.989, 10.147, 7.686], [4.793, -0.922, 7.686], [12.782, 5.535, 6.503], [7.989, 8.302, 6.503], [11.184, 8.302, 6.503], [11.184, 2.768, 6.503], [6.391, 5.535, 6.503], [9.586, 5.535, 6.503], [9.586, 0.0, 6.503], [4.793, 2.768, 6.503], [7.989, 2.768, 6.503], [7.989, -2.767, 6.503], [3.195, 0.0, 6.503], [6.391, 0.0, 6.503], [9.586, 3.69, 5.5], [4.793, 6.458, 5.5], [7.988, 6.458, 5.5], [7.988, 0.923, 5.5], [3.195, 3.69, 5.5], [6.39, 3.69, 5.5], [6.39, -1.844, 5.5], [1.597, 0.923, 5.5], [4.793, 0.923, 5.5], [11.184, 6.458, 5.5], [6.39, 9.225, 5.5], [9.586, 9.225, 5.5], [17.904, 4.468, 17.926], [13.855, 5.945, 17.848], [14.431, 1.311, 17.807], [10.48, 2.689, 17.842], [17.361, 9.106, 17.796], [13.312, 10.544, 17.836], [16.349, 6.558, 19.444], [12.406, 8.039, 19.512], [12.966, 3.395, 19.459], [16.897, 1.907, 19.482], [15.847, 11.198, 19.377], [19.8, 9.88, 19.442], [19.04, 7.721, 22.09], [15.045, 9.105, 22.09], [15.578, 4.493, 22.09], [11.584, 5.876, 22.09], [12.116, 1.264, 22.09], [8.122, 2.648, 22.09], [18.063, 5.108, 23.703], [14.069, 6.491, 23.703], [14.602, 1.879, 23.703], [10.607, 3.263, 23.703], [17.531, 9.72, 23.703], [13.536, 11.104, 23.703], [16.554, 7.106, 26.101], [12.56, 8.49, 26.101], [13.092, 3.878, 26.101], [17.087, 2.494, 26.101], [16.022, 11.719, 26.101], [20.016, 10.335, 26.101], [19.04, 7.721, 27.714], [15.045, 9.105, 27.714], [15.578, 4.493, 27.714], [11.584, 5.876, 27.714], [12.116, 1.264, 27.714], [8.122, 2.648, 27.714]]}, "structure_relaxed_by_DFT": {"cell_angstrom": [[7.989, -2.767, 0.0], [6.391, 11.069, 0.0], [0.0, 0.0, 33.214]], "elements": ["S", "S", "S", "S", "S", "S", "S", "S", "S", "S", "S", "S", "Ti", "Ti", "Ti", "Ti", "Ti", "Ti", "Ti", "Ti", "Ti", "Ti", "Ti", "Ti", "C", "C", "C", "C", "C", "C", "C", "C", "C", "C", "C", "C", "Ti", "Ti", "Ti", "Ti", "Ti", "Ti", "Ti", "Ti", "Ti", "Ti", "Ti", "Ti", "S", "S", "S", "S", "S", "S", "S", "S", "S", "S", "S", "S", "Ti", "Ti", "Ti", "Ti", "Ti", "Ti", "Ti", "Ti", "Ti", "Ti", "Ti", "Ti", "C", "C", "C", "C", "C", "C", "C", "C", "C", "C", "C", "C", "Ti", "Ti", "Ti", "Ti", "Ti", "Ti", "Ti", "Ti", "Ti", "Ti", "Ti", "Ti", "Bi", "Bi", "Bi", "Bi", "Bi", "Bi", "Bi", "Bi", "Bi", "Bi", "Bi", "Bi", "Bi", "Bi", "Bi", "Bi", "Bi", "Bi", "Bi", "Bi", "Bi", "Bi", "Bi", "Bi", "Bi", "Bi", "Bi", "Bi", "Bi", "Bi", "Bi", "Bi", "Bi", "Bi", "Bi", "Bi"], "positions_angstrom": [[11.178, 4.613, 14.94], [6.393, 7.372, 14.908], [9.578, 7.387, 14.873], [9.571, 1.842, 14.889], [4.788, 4.614, 14.918], [7.99, 4.613, 14.907], [8.001, -0.929, 14.888], [3.199, 1.858, 14.89], [6.393, 1.844, 14.929], [12.778, 7.382, 14.919], [7.983, 10.149, 14.927], [4.793, -0.918, 14.938], [9.588, 3.693, 13.377], [4.785, 6.463, 13.394], [7.977, 6.45, 13.374], [7.973, 0.924, 13.374], [3.192, 3.707, 13.376], [6.388, 3.685, 13.375], [6.385, -1.844, 13.386], [1.602, 0.908, 13.371], [4.804, 0.917, 13.388], [11.191, 6.454, 13.383], [6.389, 9.226, 13.378], [9.584, 9.246, 13.387], [12.78, 5.536, 12.168], [7.987, 8.304, 12.165], [11.184, 8.301, 12.168], [11.182, 2.769, 12.166], [6.389, 5.534, 12.164], [9.585, 5.535, 12.166], [9.586, -0.0, 12.161], [4.792, 2.769, 12.166], [7.984, 2.768, 12.162], [14.377, 8.3, 12.165], [3.195, 0.001, 12.167], [6.391, -0.001, 12.164], [11.182, 4.612, 11.068], [6.386, 7.38, 11.067], [9.585, 7.382, 11.071], [9.581, 1.844, 11.064], [4.793, 4.616, 11.067], [7.988, 4.61, 11.065], [7.988, -0.923, 11.066], [3.197, 1.847, 11.07], [6.386, 1.846, 11.064], [12.782, 7.382, 11.068], [7.987, 10.142, 11.064], [4.791, -0.924, 11.066], [9.586, 3.69, 9.363], [4.793, 6.457, 9.363], [7.989, 6.457, 9.363], [7.989, 0.922, 9.363], [3.196, 3.69, 9.363], [6.391, 3.69, 9.363], [6.391, -1.845, 9.363], [1.598, 0.922, 9.363], [4.793, 0.922, 9.363], [11.184, 6.457, 9.363], [6.391, 9.224, 9.363], [9.586, 9.224, 9.363], [11.184, 4.612, 7.686], [6.391, 7.38, 7.686], [9.586, 7.38, 7.686], [9.586, 1.845, 7.686], [4.793, 4.612, 7.686], [7.989, 4.612, 7.686], [7.989, -0.922, 7.686], [3.196, 1.845, 7.686], [6.391, 1.845, 7.686], [12.782, 7.38, 7.686], [7.989, 10.147, 7.686], [4.793, -0.922, 7.686], [12.782, 5.535, 6.503], [7.989, 8.302, 6.503], [11.184, 8.302, 6.503], [11.184, 2.768, 6.503], [6.391, 5.535, 6.503], [9.586, 5.535, 6.503], [9.586, 0.0, 6.503], [4.793, 2.768, 6.503], [7.989, 2.768, 6.503], [7.989, -2.767, 6.503], [3.195, 0.0, 6.503], [6.391, 0.0, 6.503], [9.586, 3.69, 5.5], [4.793, 6.458, 5.5], [7.988, 6.458, 5.5], [7.988, 0.923, 5.5], [3.195, 3.69, 5.5], [6.39, 3.69, 5.5], [6.39, -1.844, 5.5], [1.597, 0.923, 5.5], [4.793, 0.923, 5.5], [11.184, 6.458, 5.5], [6.39, 9.225, 5.5], [9.586, 9.225, 5.5], [18.036, 4.544, 17.702], [13.932, 6.033, 17.589], [14.47, 1.402, 17.569], [10.58, 2.766, 17.552], [17.367, 9.164, 17.584], [13.299, 10.696, 17.586], [16.423, 6.591, 19.23], [12.543, 8.174, 19.287], [13.044, 3.52, 19.229], [16.985, 1.979, 19.211], [15.853, 11.321, 19.118], [19.791, 10.018, 19.238], [19.021, 7.67, 21.673], [15.026, 9.054, 21.673], [15.559, 4.441, 21.673], [11.565, 5.825, 21.673], [12.097, 1.213, 21.673], [8.103, 2.596, 21.673], [18.044, 5.056, 23.286], [14.05, 6.44, 23.286], [14.583, 1.828, 23.286], [10.588, 3.211, 23.286], [17.512, 9.668, 23.286], [13.517, 11.052, 23.286], [16.535, 7.055, 25.684], [12.541, 8.438, 25.684], [13.074, 3.826, 25.684], [17.068, 2.443, 25.684], [16.003, 11.667, 25.684], [19.997, 10.283, 25.684], [19.021, 7.67, 27.297], [15.026, 9.054, 27.297], [15.559, 4.441, 27.297], [11.565, 5.825, 27.297], [12.097, 1.213, 27.297], [8.103, 2.596, 27.297]]}, "work_of_adhesion_is_capped": "The calculated work to part is larger than the metal's own work of cohesion, so the work of adhesion is the latter. The work to part is the interface's, and a margin of under about 0.1 J/m² doesn't settle which would break first.", "run_times": ["search of a film's placings with PET-MAD (132 atoms): 81 s on 16 vCPUs (AMD EPYC).", "r²SCAN+rVV10 relaxation of a slab, 5 runs (36 to 132 atoms): 32 to 429 s each on 16 vCPUs (AMD EPYC)."]}